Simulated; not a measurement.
{"formula": "La3NbO4S3", "space_group": "Pna2_1", "property": "refractive index and optical absorption", "method": {"name": "r²SCAN by independent particles, moved to HSE06's gap, without excitons, local fields, phonons or spin–orbit coupling", "program": "dft", "known_error": "In our tests on 54 crystals with direct gaps over 1.2 eV, it missed the refractive index measured below the gap by 3% on average, while Abbe numbers were about a quarter too high, and absorption near the edge was often only half the measured."}, "notes": ["r²SCAN misplaces the f levels of La, so the transitions from or to them are unreliable.", "The onsets share the error of HSE06's gap. In our tests on 25 oxides of early transition metals to which it gave 2 to 4 eV, HSE06 missed the measured gap, mostly an edge of absorption, by 0.4 eV on average, and was usually too wide.", "The remaining notes are on the crystal's structure and ground state.", "The gap in r²SCAN is typically 20 to 30% too narrow, by our tests."], "structure": {"cell": {"a": 6.894, "b": 14.616, "c": 7.939}, "sites": [["La", "4a", 0.2201, 0.156, 0], ["La", "4a", 0.2247, 0.9173, 0.2443], ["La", "4a", 0.2319, 0.1664, 0.486], ["Nb", "4a", 0.1724, 0.9258, 0.7578], ["O", "4a", 0.1155, 0.8652, 0.9656], ["O", "4a", 0.126, 0.8883, 0.5311], ["O", "4a", 0.129, 0.0736, 0.2543], ["O", "4a", 0.1414, 0.0565, 0.7387], ["S", "4a", 0.0005, 0.731, 0.2522], ["S", "4a", 0.0351, 0.4903, 0.4595], ["S", "4a", 0.0561, 0.2997, 0.2334]], "relaxed_in": "r²SCAN", "starting_structure": "a guess, made by putting other elements into another crystal's structure, and relaxing or resizing it with learned potentials"}, "values": {"refractive_index_at_long_wavelengths": 2.39, "electronic_permittivity": 5.71, "refractive_index_at_589_nm": 2.5, "refractive_index_at_589_nm_by_polarisation": {"along a": 2.52, "along b": 2.47, "along c": 2.5}, "birefringence_at_long_wavelengths": 0.042, "birefringence_at_589_nm": 0.057, "abbe_number": 17, "onset_of_direct_absorption_at_1_per_μm_eV": 3.61, "onset_above_band_gap_eV": 0.04, "onset_of_direct_absorption_at_10_per_μm_eV": 3.73, "direct_absorption_at_589_nm_per_μm": 0, "efficiency_of_an_ideal_solar_cell_0.5_μm_thick_by_direct_absorption_percent": 0.9}, "ground_state": {"method": "r²SCAN", "program": "dft", "energy_above_hull_meV_per_atom": 0, "magnetic_order": "none"}, "notes_on_the_results": {"notes": ["Every transition is moved up by 0.74 eV, which makes the least direct gap 3.56 eV, as in HSE06. That is also its band gap.", "The transition across r²SCAN's least direct gap, at Γ, is weak: its Kane energy 2|p|²/m is 0.05 eV, as a mean over polarisations (0.00 along a, 0.16 along b and 0.00 along c). Several states lie at each end, and the Kane energy is summed over those at one end. The first transition at that point whose mean Kane energy is 1 eV or more lies 0.27 eV higher.", "The polarisations' onsets lie close together: their spread, from where one reaches 1 per μm to where all do, is 0.01 eV.", "Up to 11 eV, the mean ε₂, smoothed by 0.1 eV, has a peak of 8.0 at 7.9 eV."]}, "run_times": {"this_property": ["HSE06 single point with band energies (44 atoms, 8 k-points, bands at 5 k-points): 55 s on 32 vCPUs (AMD EPYC).", "r²SCAN single point with independent-particle optics (44 atoms, 24 k-points, 12-point k-mesh for the optics, 497 bands, k·p interpolation between the k-points): 2.0 min on 16 vCPUs (AMD EPYC).", "r²SCAN single point with independent-particle optics (44 atoms, 24 k-points, 1 k-point for the optics, 240 empty bands): 76 s on 16 vCPUs (AMD EPYC).", "Together these used 81 vCPU-minutes."]}}